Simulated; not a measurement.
{"formula": "PdPtCuAg", "space_group": "R3m", "property": "optical response and colour of a metal", "method": {"name": "r²SCAN", "program": "dft", "known_error": "In our tests on 21 metals, its reflectance near 633 nm missed the measured one by 4 percentage points in the median, but by 19 to 28 in copper, TiN and AuAl₂, and in an earlier test by 38 in VN."}, "notes": ["The spectrum is that of independent particles, without local fields or spin–orbit coupling. The free electrons' damping isn't calculated, but taken as 0.1 eV. The transitions between bands are smeared by 0.1 eV, and their lifetimes, which would smooth peaks and dips, are left out.", "A reflectance is a flat surface's at normal incidence, and the colour is that of its mirror reflection in daylight. They and ε are means over polarisations. The film is free-standing and has that mean ε, and the sunlight is AM1.5G. The sphere is far smaller than the wavelength, and a value for a range is a mean over photon energy.", "r²SCAN puts the filled d bands of Cu and Ag too high, so any transitions from them begin too low, in a true metal by some tenths of an eV.", "The lowest plasmon is taken as the first energy at which ε₁ rises through zero with an ε₂ under 2, or under 5 if that zero is sharp."], "values": {"unscreened_plasma_energy_of_free_electrons_eV": 6.5, "least_unscreened_plasma_energy_over_polarisations_eV": 5.2, "polarisation_of_plasmon_and_onset": "across c", "lowest_plasmon_eV": null, "interband_onset_eV": null, "reflectance_percent": {"450 nm": 57, "550 nm": 60, "633 nm": 62, "650 nm": 62}, "permittivity_at_633_nm": {"ε1": -7.6, "ε2": 18}, "interband_ε2": {"0.5 eV": 33, "0.75 eV": 30, "1 eV": 27, "1.25 eV": 24, "1.5 eV": 21, "2 eV": 17, "3 eV": 11, "5 eV": 5.1}, "plasmonic_quality_−ε1/ε2_at_633_nm": 0.42, "colour_CIELAB": {"L*": 82, "a*": 0, "b*": 3, "C*": 3}, "sunlight_absorbed_by_an_opaque_piece_percent": 32, "daylight_through_a_10_nm_film_percent": 25, "width_of_hyperbolic_range_eV": 0.0, "absorption_of_a_small_sphere_in_water_um2_per_um3": {"400 to 700 nm": 18, "700 to 1350 nm": 4.6}, "mean_interband_ε2_from_800_to_2500_nm": 26}, "structure": {"cell": {"a": 2.762, "c": 26.824}, "sites": [["Pd", "3a", 0, 0, 0], ["Pt", "3a", 0, 0, 0.1554], ["Cu", "3a", 0, 0, 0.744], ["Ag", "3a", 0, 0, 0.5786]], "relaxed_in": "r²SCAN", "starting_structure": "a calculated one from the Alexandria database"}, "ground_state": {"method": "r²SCAN", "program": "dft", "energy_above_hull_meV_per_atom": 39, "magnetic_order": "none"}, "notes_on_the_results": {"notes": ["The free electrons' plasma energy is 6.50 eV (7.1 across c and 5.2 along c). The plasmon is given for light polarised across c, where the crystal conducts best. That polarisation's ε₁ first rises through zero at 7.19 eV, but with an ε₂ of 3.3 that is too damped to count as a plasmon. With such a loss a zero counts only if its width is under a fifth of its energy, and this one's width is more than that energy. That polarisation has no plasmon up to 24 eV.", "For light polarised across c, the ε₂ of the transitions between bands is already over 1 at 0.3 eV, the lowest energy that is looked at, so no onset is given.", "At 633 nm, depending on the polarisation, it reflects 61% across c and 63% along c, a contrast of 2 points.", "The absorption of a small sphere of it in water has no strong, clear peak between 0.5 and 5 eV, but rises to 91 μm² per μm³ by 5 eV. The sphere's plasmon needs ε₁ near −3.5 and a small ε₂.", "From 6.75 eV to 7.18 eV, ε₁ is negative for one polarisation and positive for another. But to count as hyperbolic it has to be larger in size than ε₂ in both, and no such range is 0.05 eV wide. Within that stretch it comes nearest at 6.91 eV, where ε is −0.19 + 3.5i across c and 0.17 + 3.0i along c."]}, "run_times": {"this_property": ["r²SCAN single point with independent-particle optics (4 atoms, 1,024 k-points, 69 bands, k·p interpolation between the k-points): 69 s on 4 vCPUs (AMD EPYC)."]}}